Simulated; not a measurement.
{"formula": "PbTi3O7", "space_group": "P2_1/m", "property": "lattice thermal conductivity", "of": {"temperature_K": 600}, "method": {"name": "the phonons' Boltzmann equation with three-phonon, four-phonon and isotope scattering, and wave-like tunnelling between branches, on forces from r²SCAN", "program": "The DFT code, phono3py 4.13 and FourPhonon 1.3, with our own scripts for the force constants", "known_error": "In our tests near 300 K, some in PBEsol, crystals that were too anharmonic for this method or had imaginary modes came out at 0.3 to 4 times the measured value."}, "notes": ["The crystal is taken as perfectly ordered, and any mixing of its elements on one kind of site, as in a solid solution, would usually lower the conductivity, and greatly if their masses differ widely.", "Wavevectors q are in the reciprocal axes of the conventional cell.", "The vibrations are calculated without spin–orbit coupling, which can shift them with such heavy atoms.", "The remaining notes are on the crystal's structure and ground state.", "The gap in r²SCAN is typically 20 to 30% too narrow, by our tests."], "caution": "Some of these results are doubtful; see the notes after them.", "structure": {"cell": {"a": 6.608, "b": 3.805, "c": 10.756, "beta": 98.2}, "sites": [["Pb", "2e", 0.0043, 0.25, 0.1503], ["Ti", "2e", 0.2537, 0.25, 0.6553], ["Ti", "2e", 0.5516, 0.25, 0.8986], ["Ti", "2e", 0.6942, 0.25, 0.5653], ["O", "2e", 0.2505, 0.25, 0.8237], ["O", "2e", 0.3556, 0.25, 0.4788], ["O", "2e", 0.4739, 0.25, 0.0732], ["O", "2e", 0.566, 0.25, 0.7143], ["O", "2e", 0.7444, 0.25, 0.383], ["O", "2e", 0.8324, 0.25, 0.9443], ["O", "2e", 0.9552, 0.25, 0.6291]], "relaxed_in": "r²SCAN", "starting_structure": "a calculated one from the Materials Project"}, "values": {"conductivity_W_per_m_K": null}, "ground_state": {"method": "r²SCAN", "program": "dft", "energy_above_hull_meV_per_atom": 0, "magnetic_order": "none"}, "notes_on_the_results": {"notes": ["The conductivity isn't settled, since at 600 K the calculated widths of its phonons are on average 9.4% of their frequencies, and we trust this perturbation theory only up to 8%. The fitted force constants give no imaginary phonon.", "The solution itself came to 2.00 W/(m K), as a mean over directions. That and the figures below may be far off, and count as no values. In our tests, crystals that were too anharmonic mostly came out at 0.4 to 0.9 times their measured conductivities, but CuI at 4 times. The force constants were fitted to the forces in 70 randomly displaced supercells, with Born charges found by perturbation theory with r²SCAN.", "By direction, the solution came to 1.85 W/(m K) along a, 2.68 along b and 1.47 along c.", "The heat capacity is 3.16 MJ/(m³ K). In displacements as large as classical thermal motion's, the cubic forces are 20% of the harmonic ones. The strongest bonds set that figure, which says little of a loosely held atom. Over all the modes, most of which carry little heat, the phonons' widths are on average 9.4% of their frequencies. Four-phonon collisions make 18% of the scattering of those that carry the heat.", "Half of the heat is carried by phonons below 86 cm⁻¹, and nine tenths below 425, in a spectrum that reaches 918. Half is carried by free paths of over 1.8 nm, in modes that hold 2.3% of the heat capacity. Half is carried by phonons that are faster than 2.3 km/s, and half by those that live longer than 1.1 ps. These medians follow whichever modes still carry the heat, so more scattering can raise them.", "By frequency, in steps of 100 cm⁻¹ from zero, the shares of the heat are 53, 17, 9, 10, 3, 2 and 2%, with 4% above 700. By branch, counted from the lowest at each wavevector, the first 6 carry 17, 22, 6, 1, 2 and 2%, and the other 60 together 50%.", "These are the 8 modes with the largest shares of the heat on this mesh of 231 wavevectors, each with its number of equivalent wavevectors, its frequency, speed and lifetime, and their joint share: branch 1 at q = (0, 1/11, 0), ×2, 23 cm⁻¹, 2.8 km/s, 35 ps, 6.7%; branch 2 at q = (1/7, 0, 0), ×2, 24 cm⁻¹, 3.1 km/s, 26 ps, 5.4%; branch 2 at q = (0, 1/11, 0), ×2, 30 cm⁻¹, 3.4 km/s, 12 ps, 3.7%; branch 2 at q = (0, 0, 1/3), ×2, 34 cm⁻¹, 3.1 km/s, 10 ps, 3.4%; branch 3 at q = (1/7, 0, 0), ×2, 43 cm⁻¹, 4.7 km/s, 6.5 ps, 3.0%; branch 1 at q = (1/7, 1/11, 0), ×4, 34 cm⁻¹, 2.6 km/s, 7.2 ps, 2.1%; branch 2 at q = (1/7, 1/11, 0), ×4, 36 cm⁻¹, 2.9 km/s, 6.0 ps, 2.0%; branch 1 at q = (1/7, 0, 0), ×2, 24 cm⁻¹, 2.8 km/s, 9.1 ps, 1.5%. The modes nearest Γ also stand for the longer waves that the mesh misses, so their shares, and those of the lowest frequencies, depend on the mesh. The four-phonon rates are sampled at random, so the lifetime and share of a mode that is scattered mostly that way can be far off.", "It would be 11% higher without four-phonon scattering, the same with one isotope of each element, and the same by relaxation times, which treat every collision as resisting the flow. Tunnelling between modes gives 54% of it, or 1.1 W/(m K), which is left out of the shares of the heat above. Tunnelling isn't calculated again for any figure in grains, with one isotope or without four-phonon scattering. Our own correction for the longest sound waves, which phono3py's mesh samples poorly, gives 6% of the conductivity. In grains of 100 nm, whose walls scatter every phonon, it is 1.87 W/(m K), or 94% as much.", "At 600 K its phonons are strongly damped. Heat then also shifts their frequencies, which is left out, and can change the value by a third or more.", "A separate calculation of its harmonic spectrum, by frozen waves, found no imaginary mode at its own wavevectors."]}, "run_times": {"this_property": ["Drawing of randomly displaced supercells: 2 s on 4 vCPUs (AMD EPYC).", "r²SCAN single point, 72 runs: from 8 s to 32 s (both of those: 110 atoms, 2 k-points) on 16 vCPUs, summing to 20 min.", "r²SCAN single point, 2 runs (66 atoms, 4 k-points): 19 to 20 s each on 4 vCPUs (AMD EPYC).", "r²SCAN DFPT permittivity and Born charges with their ground state (22 atoms, 60 k-points, further k-points of its own for the field's response): 40 s on 4 vCPUs (AMD EPYC 9R45).", "phono3py and FourPhonon, phonon Boltzmann transport with three-phonon scattering and randomly sampled four-phonon processes, after a fit of force constants to given forces (22 atoms, 231 three-phonon q-points): 5.1 min on 16 vCPUs (AMD EPYC).", "Together these used 6.7 vCPU-hours."]}}